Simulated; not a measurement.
{"formula": "FeOF", "space_group": "Pmc2_1", "property": "magnetocrystalline anisotropy and orbital moments", "method": {"name": "r²SCAN with spin–orbit coupling, in the projected form, by second variation, without the spins' canting", "program": "dft", "known_error": "On insulators with first-row d³ or high-spin d⁵ ions in our tests, it missed the measured anisotropy by up to 0.35 meV per magnetic atom. On eight of those in the DFT code, second variation missed by up to 0.13 meV, which was half of that crystal's measured value, and gave the wrong sign for one with a tiny anisotropy. r²SCAN has no unique form for spins that can tilt. On 60 random magnets with small cells, in the DFT code but with older PAW data and coarser k-meshes, the spin–orbit part in its multicollinear form, which we trust less, differed from the projected form's by a median of 21%, and had the other sign for 6."}, "notes": ["The anisotropy is for 0 K, and includes the dipolar energy. We haven't tested the orbital moments against measurements.", "The remaining notes are on the crystal's structure and ground state.", "In our tests on oxides, the gap in r²SCAN with a U missed measured ones by 0.5 eV on average, and was about as often too wide as too narrow.", "r²SCAN+U can choose the wrong magnetic order, or give one to a crystal that really has none."], "values": {"anisotropy_constant_MJ_per_m3": 0.42, "anisotropy_energy_meV_per_magnetic_atom": 0.086, "easy_axis": "a", "hard_axis": "c", "direction_is_clear_of_the_known_error": false, "orbital_moments_μB": {"spins along a": {"Fe1": 0.015, "Fe2": 0.015, "O1": -0.002, "O2": -0.002}, "spins along b": {"Fe1": 0.017, "Fe2": 0.014, "O1": 0.001, "O2": 0.004}}}, "structure": {"cell": {"a": 3.041, "b": 6.584, "c": 6.584}, "sites": [["Fe", "2a", 0, 0.2271, 0], ["Fe", "2b", 0.5, 0.2363, 0.4586], ["O", "2a", 0, 0.2605, 0.2834], ["O", "2b", 0.5, 0.0492, 0.9812], ["F", "2a", 0, 0.2625, 0.6806], ["F", "2b", 0.5, 0.4458, 0.9796]], "relaxed_in": "r²SCAN+U (U = 2.5 eV on Fe)", "starting_structure": "a calculated one from the Materials Project"}, "ground_state": {"method": "r²SCAN+U", "program": "dft", "energy_above_hull_meV_per_atom": 4, "magnetic_order": "ferrimagnetic"}, "notes_on_the_results": {"notes": ["In the calculated order, spins are parallel out to 3.04 Å, and opposed in all of the Fe1–Fe2 pairs at 3.38 Å and in all at 3.42 Å. An element's sites are numbered as they come in the structure. The real crystal's pattern can be another.", "Spin–orbit coupling is added to the collinear state by second variation. In r²SCAN the spin moments within atomic spheres are Fe1 3.74, Fe2 −3.74, O1 −0.12, O2 0.12, F1 −0.05, F2 0.05 μB. This calculation leaves out the U, so its moments and gap differ from the ground state's. Without spin–orbit coupling, and on a rough k-mesh, the gap is about 1.8 eV.", "The easiest direction comes out as a. Spins along b cost 0.086 meV per magnetic atom more, and along c, the hardest, 0.092. The barrier between the first two is K = 0.42 MJ/m³. In our tests on insulators semilocal functionals have missed by as much as this K, so which direction is easiest is in some doubt.", "In meV per magnetic atom, the energy along b less that along a is made of −0.035 from spin–orbit coupling in second variation and +0.120 from the dipolar fields between the atoms (without a sample's shape). Half the change in each element's spin–orbit energy is Fe −0.035, O +0.000, F +0.001. That splits what two elements cause together equally between them, and would add up to the first part if second order were exact.", "Orbital moments are means over a site's atoms, projected on orthogonalised (Löwdin) atomic orbitals, in second variation, and positive where parallel to the atom's spin.", "The dipolar part is summed over the spin density of the run without spin–orbit coupling. It leaves out each atom's field on itself, taking an atom to be all the points that lie nearest to it. With touching spheres as the atoms, it would be +0.113 meV per magnetic atom, in place of +0.120.", "In its projected form, r²SCAN sees the spin density only along the direction that is being tested, so a tilt of the spins away from that direction has no exchange field. Symmetry lets the spins cant when they lie along some of these directions. The projected form leaves out the energy of that canting, which can exceed the whole anisotropy, and reverse its sign. Second variation in the multicollinear form, which includes canting but can also give an ion a false anisotropy, above all one of spin ½, would make the whole energy along b less that along a +0.099 meV per magnetic atom, in place of +0.086.", "The finest k-mesh has 576 points, with a smearing of 0.05 eV. The directions are compared by their free energies at that smearing. The PAW data and the cutoff, of 627 eV, are the defaults of the DFT code.", "The remaining notes are on the crystal's structure and ground state.", "Its opposed Fe moments are equal, as in an antiferromagnet, and it counts as ferrimagnetic only because no symmetry relates their sites."]}, "run_times": {"this_property": ["r²SCAN single point (12 atoms, 72 k-points, spin-polarised): 15 s on 4 vCPUs (Intel Xeon).", "NumPy and SciPy, dipolar sum over the spin density: 8 s on 4 vCPUs (Intel Xeon).", "r²SCAN single point with force-theorem magnetic anisotropy, continued from the converged state, 2 runs (12 atoms, 72 k-points, 576-point k-mesh for the non-self-consistent bands, spin-polarised): 2.1 to 2.5 min each on 4 vCPUs (Intel Xeon).", "Together these used 20 vCPU-minutes."]}}